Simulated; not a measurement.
{"formula": "NiCu2Al2", "space_group": "C2/c", "property": "plasma frequency and Fermi velocity", "method": {"name": "r²SCAN", "program": "The DFT code and BoltzTraP2 26.3.1", "known_error": "In our tests on 28 metals, its plasma frequencies missed the measured ones by 13% in the median and were mostly too high, most of all in the magnets Fe and FeSn, at 1.7 and 2.6 times the measured."}, "notes": ["BoltzTraP2 interpolated the bands from 1272 irreducible k-points. The sums over the Fermi surface are at 300 K, without spin–orbit coupling. The plasma frequency is Drude's, unscreened. All electrons are taken to have one mean free path λ, which isn't calculated. Correlations that make electrons heavier are left out."], "structure": {"cell": {"a": 8.542, "b": 4.631, "c": 6.789, "beta": 114.76}, "sites": [["Ni", "4e", 0, 0.1615, 0.25], ["Cu", "8f", 0.1018, 0.3487, 0.9517], ["Al", "8f", 0.188, 0.1437, 0.6418]], "relaxed_in": "r²SCAN", "starting_structure": "a calculated one from the Alexandria database"}, "values": {"plasma_frequency_eV": 5.96, "rms_fermi_velocity_1e5_m_per_s": 7.04, "resistivity_times_mean_free_path_1e-16_ohm_m2": 10.4, "lowest_plasma_frequency_eV": 5.19, "highest_plasma_frequency_eV": 7.01, "resistivity_times_mean_free_path_along_best_axis_1e-16_ohm_m2": 8.28, "resistivity_times_mean_free_path_along_worst_axis_1e-16_ohm_m2": 12.8}, "ground_state": {"method": "r²SCAN", "program": "dft", "energy_above_hull_meV_per_atom": 76, "magnetic_order": "none"}, "notes_on_the_results": {"notes": ["The plasma frequency is 7.01 eV at 8° from a, 5.52 at 8° from the normal to the ab plane and 5.19 along b, with a root mean square of 5.96. On their own k-mesh, these sums have 0.33 states per eV and atom at the Fermi level.", "The resistivity times λ is 8.28 × 10⁻¹⁶ Ω m² at 10° from a, 11.3 at 10° from the normal to the ab plane and 12.8 along b, with a harmonic mean of 10.4."]}, "run_times": {"this_property": ["r²SCAN single point with band energies, 6 runs (10 atoms, 405 k-points): from 9 s (bands at 171 k-points) to 16 s (bands at 320 k-points) on 16 vCPUs, summing to 77 s.", "BoltzTraP2, band interpolation and Boltzmann transport, 3 runs (10 atoms, 6 bands): from 15 s (171 irreducible k-points) to 23 s (1,272 irreducible k-points) on 4 vCPUs (AMD EPYC), summing to 57 s.", "Together these used 24 vCPU-minutes."]}}